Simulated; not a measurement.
{"formula": "BeSiAsP", "space_group": "I2_12_12_1", "property": "point defect", "of": {"defect": "P on As's site"}, "method": {"name": "HSE06 supercell at one k-point, with the atoms held where r²SCAN left them after a search in PBEsol, and corrected for its size", "program": "VASP 6.6.1, with our DFT code for the band gap and the permittivities, and pydefect 0.10.1 for the correction"}, "notes": ["Charges from +2 to −2 were calculated, in a supercell of 48 atoms whose images lie 9.8 Å apart. There, at one mean-value k-point, away from Γ, VASP relaxed 15 defect structures with PBEsol, and then, with r²SCAN, the best at each charge that the defect held. A relaxation stops, often at its first step in the second functional, once it is predicted to gain under 4 meV more in the first or 8 meV in the second, and that gain is counted. One that runs out of steps may have up to 50 meV left. The size correction (after Kumagai and Oba) uses a static permittivity of 10.1 to 10.5 by axis.", "VASP then ran HSE06 on one of the defect's structures and on the perfect cell, with the atoms held. Those are the states that were stable in r²SCAN or might become so, and the hybrid hasn't tested any other charge. The valence-band top is the perfect cell's highest level, moved by r²SCAN's step from its k-point to the true top, and the gap of 1.5 eV is HSE06's by our DFT code.", "An electron that might trap itself beside it wasn't sought. Only the nearest neighbours are listed, so longer bonds may be left out.", "The remaining notes are on the crystal's structure and ground state.", "The gap in r²SCAN is typically 20 to 30% too narrow, by our tests."], "caution": "Some of these results are doubtful; see the notes after them.", "values": {"host_band_gap_eV": 1.53, "stable_charges": [0], "transition_levels": []}, "structure": {"cell": {"a": 5.221, "b": 5.233, "c": 10.416}, "sites": [["Be", "4c", 0, 0.25, 0.119], ["Si", "4c", 0, 0.25, 0.6213], ["As", "4a", 0.7692, 0, 0.25], ["P", "4b", 0.25, 0.0107, 0]], "relaxed_in": "r²SCAN", "starting_structure": "a calculated one from the Open Quantum Materials Database"}, "ground_state": {"method": "r²SCAN", "program": "our DFT code", "energy_above_hull_meV_per_atom": 8, "magnetic_order": "none"}, "notes_on_the_results": {"notes": ["The defect is neutral at every Fermi level, with no level found in the gap. No positive state was found to be stable in the gap. No negative state was found to be stable in the gap.", "Counting from the valence-band top, the study from r²SCAN's energies, in the same gap, has no level in the gap.", "At a charge of 0, it has 2 Be at 2.18 Å and 2 Si at 2.26 Å, where As had 2 Be at 2.24 Å and 2 Si at 2.34 Å.", "Another form of this crystal is 5 meV per atom lower, so this one may be unstable to a distortion that this supercell can't hold."], "on_the_method": {"known_error": "This sort of defect wasn't checked systematically, but donors' levels deeper than 0.1 eV were 0.3 eV from measured ones on average, and anion vacancies' 0.5 eV."}}, "run_times": {"this_property": ["Our DFT code, r²SCAN single point (8 atoms, 72 k-points): 6 s on 4 vCPUs (AMD EPYC).", "Our DFT code, HSE06 single point with band energies, 2 runs (8 atoms, 5×5×5 k-mesh): 47 s (bands at 2 k-points) and 49 s (bands at 1 k-point) on 16 vCPUs (AMD EPYC).", "Our DFT code, r²SCAN single point with band energies (8 atoms, 128 k-points, bands at 4 k-points): 9 s on 4 vCPUs (AMD EPYC).", "Our DFT code, r²SCAN DFPT Γ-point phonons, permittivity and Born charges with their ground state (8 atoms, 144 k-points, 9×9×9 k-mesh for the density and further k-points of its own for the field's response): 36 s on 16 vCPUs (AMD EPYC).", "pydefect, finite-size charge corrections, 12 runs: 2 s each on 4 vCPUs (AMD EPYC), summing to 24 s.", "Its runs, timed or not, include those on the perfect crystal, and the semilocal search for the defect's structures."]}}